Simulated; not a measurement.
{"formula": "K4Zn2SnSi", "space_group": "Amm2", "property": "electric field gradients and quadrupole couplings", "method": {"name": "r²SCAN", "program": "dft", "known_error": "In our tests on 74 crystals, 83 quadrupole couplings of various elements lay typically 10% from the measured ones, and within 25% four times in five, though small ones can be far off."}, "notes": ["The gradients are for atoms at rest. Vzz is the tensor's principal value of largest size. A coupling is the size of eQVzz/h, for the isotope's tabulated quadrupole moment Q (Stone, IAEA, INDC(NDS)-0833, 2021). A site's number counts its element's sites in the structure's order.", "Spin–orbit coupling is left out, which can move the gradients at and beside Sn. In our tests it moved some heavy elements' by next to nothing, and Bi's in Bi₂Se₃ by over half."], "values": {"sites": {"K1": {"Vzz_1e21_V_per_m2": -0.75, "asymmetry": 0.49, "isotope": "39K", "quadrupole_coupling_size_MHz": 1.1, "highest_NQR_line_MHz": 0.571}, "K2": {"Vzz_1e21_V_per_m2": -1.19, "asymmetry": 0.25, "isotope": "39K", "quadrupole_coupling_size_MHz": 1.74, "highest_NQR_line_MHz": 0.879}, "Zn": {"Vzz_1e21_V_per_m2": -13.8, "asymmetry": 0.25, "Vzz_axis": "along its bonds to Si and Sn", "isotope": "67Zn", "quadrupole_coupling_size_MHz": 40.7, "highest_NQR_line_MHz": 12.1}, "Sn": {"Vzz_1e21_V_per_m2": -1.62, "asymmetry": 0.32}, "Si": {"Vzz_1e21_V_per_m2": -0.75, "asymmetry": 0.74}}}, "structure": {"cell": {"a": 6.256, "b": 10.652, "c": 7.938}, "sites": [["K", "4d", 0, 0.1637, 0], ["K", "4e", 0.5, 0.1729, 0.2937], ["Zn", "4c", 0.2704, 0, 0.6671], ["Sn", "2a", 0, 0, 0.4205], ["Si", "2b", 0.5, 0, 0.9002]], "relaxed_in": "r²SCAN", "starting_structure": "a calculated one from the Open Quantum Materials Database"}, "ground_state": {"method": "r²SCAN", "program": "dft", "energy_above_hull_meV_per_atom": 0, "magnetic_order": "none"}, "notes_on_the_results": {"notes": ["The remaining notes are on the crystal's structure and ground state.", "At its size, the gap in r²SCAN is typically 20 to 40% too narrow, by our tests, and can be under half the real one."]}, "run_times": {"this_property": ["r²SCAN single point with electric field gradients (8 atoms, 144 k-points): 18 s on 4 vCPUs (Intel Xeon)."]}}